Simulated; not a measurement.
{"formula": "CaPdGa2Ge", "space_group": "Imm2", "property": "Bader charges", "method": {"name": "r²SCAN, with Bader's analysis of the density", "program": "our DFT code", "known_error": "In our tests on over 100 crystals, our DFT code's and VASP's mean charges of an element differed by 0.01 e in the median, and by about 0.3 e at most, in perchlorates, where our DFT code's match a calculation with all the electrons."}, "notes": ["Sites are numbered by element in the order of the structure's list, and are given only where an element's atoms differ by 0.05 e or more.", "A Bader charge is not an oxidation state: in a salt it's usually smaller, and in an alloy it also counts how the atoms share the space.", "Our own script averages the atoms' charges, and gives any maximum of the density on a bond between two like atoms of a non-metal or metalloid to those atoms.", "Electrons between the atoms, as in an electride, count as an atom's unless the density has a maximum there."], "values": {"mean_charges_e": {"Ca": 1.4, "Pd": -0.73, "Ga": -0.02, "Ge": -0.64}, "charges_of_unlike_sites_e": {"Ga1": -0.15, "Ga2": 0.12}, "mean_basin_volumes_Å3": {"Ca": 14.1, "Pd": 21.6, "Ga": 18.1, "Ge": 22.2}}, "structure": {"cell": {"a": 4.1, "b": 4.235, "c": 10.832}, "sites": [["Ca", "2a", 0, 0, 0], ["Pd", "2b", 0, 0.5, 0.256], ["Ga", "2a", 0, 0, 0.6173], ["Ga", "2b", 0, 0.5, 0.7488], ["Ge", "2a", 0, 0, 0.389]], "relaxed_in": "r²SCAN", "starting_structure": "a calculated one from the Alexandria database"}, "ground_state": {"method": "r²SCAN", "program": "our DFT code", "energy_above_hull_meV_per_atom": 33, "magnetic_order": "none"}, "notes_on_the_results": {"notes": ["The remaining notes are on the crystal's structure and ground state.", "The crystal lies 33 meV per atom above another structure of this formula, one from OQMD in space group I4mm."]}, "run_times": {"this_property": ["Our DFT code, r²SCAN single point with Bader charges (5 atoms, 864 k-points): 53 s on 4 vCPUs (Intel Xeon)."]}}